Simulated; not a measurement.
{"formula": "GaCl3", "space_group": "C2/m", "property": "effective masses", "method": {"name": "r²SCAN+rVV10 without spin–orbit coupling or phonons, as the bare bands' conductivity masses, averaged over each edge's carriers at 300 K", "program": "The DFT code and BoltzTraP2 26.3.1"}, "notes": ["A carrier's mass is the harmonic mean over directions.", "The distance to the next band is the least at one k-point, among the states within 0.1 eV of the edge.", "Coordinates of k are in the reciprocal axes of the conventional cell.", "The remaining notes are on the crystal's structure and ground state.", "In a crystal of molecules, the gap in r²SCAN+rVV10 was typically 35 to 45% narrower than by G₀W₀ in our tests."], "caution": "Some of these results are doubtful; see the notes after them.", "values": {"electron_mass_mₑ": 0.65, "electron_masses_by_direction_mₑ": {"along b": 0.6, "along [10−1]": 0.66, "at 21° from the normal to the ab plane": 0.7}, "electron_density_of_states_mass_mₑ": 0.63, "effective_density_of_conduction_states_at_300_K_per_cm3": 1.2e+19, "conduction_bottom_at": "Γ", "distance_to_the_next_conduction_band_eV": 0.2, "hole_mass_mₑ": 4.1, "hole_masses_by_direction_mₑ": {"along b": 1.8, "at 4° from c": 8.4, "at 4° from the normal to the bc plane": 15}, "hole_density_of_states_mass_mₑ": 7.4, "effective_density_of_valence_states_at_300_K_per_cm3": 5e+20, "valence_top_at": "near k = (0.36, 0, −0.12)", "distance_to_the_next_valence_band_eV": 0.01}, "structure": {"cell": {"a": 11.917, "b": 6.742, "c": 6.959, "beta": 125.58}, "sites": [["Ga", "4i", 0.1599, 1, 0.0875], ["Cl", "4g", 0, 0.2414, 0], ["Cl", "4i", 0.1937, 1, 0.8192], ["Cl", "4i", 0.3231, 1, 0.4498]], "relaxed_in": "r²SCAN+rVV10", "starting_structure": "a calculated one from the Materials Project"}, "ground_state": {"method": "r²SCAN+rVV10", "program": "dft", "energy_above_hull_meV_per_atom": 0, "magnetic_order": "none"}, "notes_on_the_results": {"notes": ["The remaining notes are on the crystal's structure and ground state.", "The crystal's relaxation began in space group P-1 with 8 atoms in the primitive cell, and ended within 0.03 Å of the higher symmetry of space group C2/m."], "on_the_method": {"known_error": "We have no test on crystals of molecules or on bands as narrow as its holes', whose masses depend strongly on the functional, and whose real carriers often hop as small polarons."}}, "run_times": {"this_property": ["r²SCAN+rVV10 single point with band energies, 5 runs (8 atoms, 48 k-points): from 6 s (bands at 271 k-points) to 15 s (bands at 298 k-points) on 16 vCPUs, summing to 51 s.", "r²SCAN+rVV10 single point with band energies (8 atoms, 48 k-points, bands at 1 k-point): 6 s on 4 vCPUs (Intel Xeon).", "BoltzTraP2, band interpolation and Boltzmann transport (8 atoms, 7 bands, 649 irreducible k-points): 13 s on 4 vCPUs (AMD EPYC).", "Together these used 15 vCPU-minutes."]}}